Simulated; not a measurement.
{"material": "amorphous Ge₃₄Sb₁₉Te₄₇", "nominal_atomic_percent": {"Ge": 34.0, "Sb": 19.0, "Te": 47.0}, "how_its_cells_were_made": "A learned potential (a NEP) cooled 6 melts of about 100 atoms (starting temperature 1200 K) at 0.7 K/ps, under 0.3 GPa, and another, PET-MAD, annealed them. VASP, in r²SCAN+rVV10 without spin, then relaxed each glass's atoms and volume at 0 K. The melts were cooled under a load, which was chosen to bring six trial glasses near their measured densities. So fast a quench leaves more disorder than a real glass has, and the composition may really crystallise or unmix.", "cell": "Number 2 of 6. One cell's values scatter about the glass's.", "atoms_in_the_cell": {"Ge": 35, "Sb": 20, "Te": 48}, "structure": {"method": "A learned potential's quench, last relaxed in r²SCAN+rVV10 by our DFT code.", "cubic_cell_side_angstrom": 14.841, "positions_angstrom": {"Ge": [[7.7, 0.46, 10.97], [2.41, 10.1, 9.94], [11.76, 4.56, 4.05], [6.07, 11.6, 10.05], [6.95, 7.5, 1.69], [0.75, 11.03, 2.22], [1.02, 12.58, 12.01], [1.62, 4.24, 8.09], [2.02, 7.79, 6.47], [11.62, 3.62, 12.6], [10.63, 7.12, 1.13], [4.61, 1.55, 13.2], [14.52, 3.75, 6.64], [7.84, 5.07, 2.17], [3.52, 9.08, 12.14], [12.99, 6.44, 8.77], [3.0, 5.73, 1.09], [3.0, 2.01, 2.95], [8.39, 1.64, 0.06], [7.39, 9.31, 3.78], [0.21, 2.93, 0.41], [11.87, 11.25, 1.35], [2.81, 8.22, 4.07], [8.12, 6.47, 12.63], [6.93, 2.7, 2.32], [2.84, 12.65, 2.66], [11.92, 3.94, 1.65], [5.51, 0.3, 5.26], [3.78, 4.02, 4.78], [10.07, 5.34, 11.46], [12.8, 4.0, 8.38], [13.93, 10.92, 12.36], [13.66, 12.64, 6.44], [2.7, 14.79, 14.22], [7.68, 13.53, 2.87]], "Sb": [[4.53, 13.63, 11.25], [5.15, 11.32, 6.39], [0.14, 5.75, 12.11], [9.88, 11.13, 11.78], [9.34, 5.64, 4.38], [13.84, 7.6, 2.27], [10.55, 11.96, 4.63], [11.41, 2.06, 4.92], [13.97, 5.88, 5.01], [11.75, 7.41, 10.96], [12.61, 7.97, 6.57], [9.65, 6.62, 7.47], [5.51, 5.52, 13.12], [7.24, 7.95, 10.51], [7.84, 10.23, 6.43], [14.22, 1.42, 5.3], [5.11, 2.75, 8.92], [14.84, 9.97, 6.7], [12.13, 14.35, 13.42], [1.64, 8.44, 1.58]], "Te": [[2.03, 13.05, 5.21], [2.43, 2.38, 9.7], [10.02, 12.55, 14.3], [5.28, 14.55, 2.57], [1.03, 8.4, 13.0], [6.86, 10.27, 12.26], [2.83, 0.82, 5.64], [6.54, 14.45, 13.4], [8.7, 8.28, 14.5], [12.31, 12.89, 10.99], [7.78, 11.15, 1.83], [10.11, 8.27, 3.61], [4.45, 10.29, 3.79], [9.67, 0.16, 1.94], [4.74, 3.25, 0.77], [1.09, 3.95, 2.77], [13.49, 10.1, 3.69], [2.22, 4.32, 13.23], [4.84, 7.76, 14.83], [7.09, 7.49, 6.63], [3.72, 5.48, 7.11], [9.63, 4.17, 0.35], [14.15, 12.21, 0.16], [0.63, 0.29, 12.51], [10.04, 1.37, 12.53], [4.35, 6.82, 10.81], [13.47, 2.93, 10.67], [0.79, 6.45, 9.32], [14.62, 9.77, 9.53], [10.62, 2.95, 7.47], [4.55, 6.24, 3.45], [2.19, 12.72, 9.59], [3.96, 9.19, 7.87], [8.3, 13.6, 5.42], [14.08, 0.08, 7.77], [1.4, 0.11, 1.73], [3.1, 12.14, 13.63], [12.79, 1.55, 1.43], [6.34, 2.97, 5.03], [6.4, 3.12, 11.41], [11.27, 11.88, 7.32], [9.98, 8.88, 9.29], [8.53, 12.77, 9.89], [5.73, 14.84, 8.73], [12.37, 8.88, 0.07], [8.36, 5.0, 9.44], [12.96, 13.49, 4.0], [13.55, 5.28, 0.07]]}}, "density": {"method": "The volume that VASP's r²SCAN+rVV10 gave after the learned potential's quench.", "known_error": "It was about 4% under the measured density in 32 chalcogenide glasses and films.", "g_per_cm3": 5.64}, "thermal_conductivity": {"method": "Calculated by the harmonic theory of Allen and Feldman, in r²SCAN+rVV10 without spin, by our plane-wave PAW DFT code. That relaxed the cell's atoms again at its volume, to 0.003 eV/Å, and found its force constants by perturbation theory, at 300 eV and Γ. They were interpolated to 4×4×4 wavevectors. The long-ranged forces of the Born charges are left out in this cell, where the filled and empty levels at that k-point, which may be a defect's, lie within 0.5 eV, and the levels there are smeared by 0.05 eV. A mode's diffusivity sums its couplings to the others by the heat flux, and we gave that sum's delta function a Gaussian's standard deviation of 0.3 meV, which is four spacings of the lower half of the modes. The modes have Bose–Einstein statistics, and the structure is frozen at every temperature. Anharmonicity, the long free paths of sound waves, any electrons' heat and a film's interfaces are left out.", "known_error": "It usually reads low, and it failed its check on changes. For about 35 chalcogenide glasses and films at room temperature, it gave a median of about 0.75 of the measured value, and 0.6 to 1.15 for eight in ten. Most bulk selenides read about 0.7, as did Ge₂Sb₂Te₅, the best-measured film, while one laboratory's films and two Te-rich glasses mostly read high. It followed the changes among bulk Ge–Ga–Se glasses, but among like tellurides it did worse than assuming none. Other temperatures are unchecked, and many such glasses soften or crystallise below 600 K.", "at_300_k_w_per_m_k": 0.161, "along_x_y_and_z_at_300_k_w_per_m_k": [0.163, 0.169, 0.15], "by_temperature_w_per_m_k": {"100 K": 0.15, "150 K": 0.157, "200 K": 0.159, "250 K": 0.16, "300 K": 0.161, "400 K": 0.162, "500 K": 0.162, "600 K": 0.162}}, "run_times": ["r²SCAN+rVV10 relaxation, perturbation theory and Allen–Feldman sums in our DFT code (103 atoms): 3,334 s on 16 vCPUs (AMD EPYC)."]}